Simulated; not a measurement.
{"formula": "C18H24N6O6S2", "space_group": "P-1", "property": "spin–orbit splittings at the band edges", "method": {"name": "r²SCAN with spin–orbit coupling", "program": "dft", "known_error": "In our tests on 11 semiconductors with no atom heavier than tellurium, r²SCAN's split-off energies were typically 5% under the measured ones (in Carrier and Wei, arXiv:cond-mat/0403409), while its gaps are usually too narrow, and its spin splittings have had only one test against measurement (Sakano et al., arXiv:1205.3005)."}, "notes": ["The bands, and so the gap, were made self-consistent with spin–orbit coupling, with no atom moved.", "The crystal has an inversion, which with time reversal keeps every level twofold, so no band's spins are split.", "Coordinates of k are in the reciprocal axes of the conventional cell.", "The remaining notes are on the crystal's structure and ground state.", "In a crystal of molecules, the gap in r²SCAN+rVV10 was typically 35 to 45% narrower than by G₀W₀ in our tests."], "structure": {"cell": {"a": 6.075, "b": 7.158, "c": 12.88, "alpha": 75.59, "beta": 83.11, "gamma": 84.45}, "sites": [["C", "2i", 0.017, 0.2132, 0.1043], ["C", "2i", 0.0227, 0.9728, 0.6088], ["C", "2i", 0.1794, 0.9527, 0.4307], ["C", "2i", 0.2021, 0.9255, 0.5399], ["C", "2i", 0.2711, 0.4391, 0.4315], ["C", "2i", 0.3251, 0.3832, 0.6239], ["C", "2i", 0.3432, 0.5115, 0.3252], ["C", "2i", 0.397, 0.455, 0.514], ["C", "2i", 0.4537, 0.3991, 0.7016], ["H", "2i", 0.0156, 0.9283, 0.106], ["H", "2i", 0.0409, 0.9521, 0.6937], ["H", "2i", 0.0656, 0.4875, 0.1079], ["H", "2i", 0.1171, 0.3672, 0.4533], ["H", "2i", 0.1688, 0.3151, 0.6459], ["H", "2i", 0.2471, 0.4993, 0.2619], ["H", "2i", 0.2754, 0.0068, 0.1092], ["H", "2i", 0.2799, 0.6247, 0.8939], ["H", "2i", 0.2963, 0.8741, 0.8751], ["H", "2i", 0.2997, 0.3564, 0.0654], ["H", "2i", 0.3186, 0.9167, 0.3764], ["H", "2i", 0.3592, 0.8677, 0.5712], ["O", "2i", 0.126, 0.3112, 0.8504], ["O", "2i", 0.4507, 0.0852, 0.8534], ["O", "2i", 0.4729, 0.3887, 0.9039], ["N", "2i", 0.1116, 0.0404, 0.0986], ["N", "2i", 0.1427, 0.358, 0.1014], ["N", "2i", 0.2031, 0.7593, 0.8841], ["S", "2i", 0.3695, 0.2893, 0.8378]], "relaxed_in": "r²SCAN+rVV10", "starting_structure": "a measured one from the Crystallography Open Database"}, "values": {"r²SCAN_gap_without_the_coupling_eV": 3.16, "r²SCAN_gap_with_the_coupling_eV": 3.16, "valence_top_at": "zone-boundary point k = (0.5, 0, 0)", "conduction_bottom_at": "zone-boundary point k = (0.5, 0, 0.5)", "valence_spin_splitting_meV": 0, "valence_spin_splitting_coefficient_α_eV_Å": 0, "conduction_spin_splitting_meV": 0, "conduction_spin_splitting_coefficient_α_eV_Å": 0}, "ground_state": {"method": "r²SCAN+rVV10", "program": "dft", "energy_above_hull_meV_per_atom": 139, "magnetic_order": "none"}, "notes_on_the_results": {"notes": ["Without the coupling, neither edge is a threefold level that lies clear of the other bands, so no split-off energy is given."]}, "run_times": {"this_property": ["r²SCAN single point, 2 runs (56 atoms): 11 s (24 k-points) and 16 s (90 k-points) on 16 vCPUs.", "r²SCAN single point with band energies, 2 runs (56 atoms, 24 k-points): 9 s (bands at 29 k-points) and 21 s (bands at 105 k-points) on 16 vCPUs (AMD EPYC).", "r²SCAN+SOC single point with band energies (56 atoms, 24 k-points, with a search for the band edges over many further k-points): 38 s on 16 vCPUs (Intel Xeon).", "Together these used 25 vCPU-minutes."]}}